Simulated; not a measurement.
{"formula": "LiTlNd2Mo4O16", "space_group": "C2/c", "property": "band gap", "method": {"name": "HSE06, without phonons or spin–orbit coupling, but for the values that name the coupling", "program": "our DFT code", "known_error": "In our tests on 25 oxides of early transition metals to which it gave 2 to 4 eV, HSE06 missed the measured gap, mostly an edge of absorption, by 0.4 eV on average, and was usually too wide."}, "notes": ["HSE06's band edges were sought on its k-mesh, at points where the ground state's bands lie at or near their edges, and where its own levels pointed to a narrower gap. So a place that symmetry doesn't fix is usually taken from those bands, and is only rough.", "Real 4f levels can lie within the gap, and absorb light below it.", "Coordinates of k are in the reciprocal axes of the conventional cell.", "The remaining notes are on the crystal's structure and ground state.", "Nd is calculated as trivalent, with its 4f electrons held in the core, so their moment and levels are left out. Its PAW file is pslibrary's, regenerated with an added f projector that was set by agreement with VASP.", "The ground state's values with spin–orbit coupling are our DFT code's without it, plus the changes that VASP finds in r²SCAN, since our DFT code can't add it with our PAW files that hold 4f electrons in the core."], "structure": {"cell": {"a": 5.331, "b": 12.956, "c": 19.656, "beta": 93.43}, "sites": [["Li", "4e", 0, 0.1848, 0.25], ["Tl", "4e", 0, 0.4649, 0.25], ["Nd", "8f", -0.0001, 0.3536, 0.0337], ["Mo", "8f", 0.0127, 0.2474, 0.6495], ["Mo", "8f", 0.0168, 0.0621, 0.0929], ["O", "8f", 0.1024, 0.0936, 0.3298], ["O", "8f", 0.1263, 0.3635, 0.8296], ["O", "8f", 0.1509, 0.1658, 0.0431], ["O", "8f", 0.1704, 0.2611, 0.5694], ["O", "8f", 0.2222, 0.044, 0.6022], ["O", "8f", 0.231, 0.2119, 0.715], ["O", "8f", 0.235, 0.1561, 0.8651], ["O", "8f", 0.2452, 0.4802, 0.5401]], "relaxed_in": "r²SCAN", "starting_structure": "a calculated one from the Materials Project"}, "values": {"band_gap_eV": 3.82, "gap_type": "indirect", "valence_top_at": "near k = (0.42, 0, −0.29)", "conduction_bottom_at": "Γ", "least_direct_gap_eV": 3.87, "least_direct_gap_at": "near k = (0.39, 0, −0.06)", "band_gap_with_spin_orbit_eV": 3.81, "least_direct_gap_with_spin_orbit_eV": 3.86}, "ground_state": {"method": "r²SCAN", "program": "our DFT code", "energy_above_hull_meV_per_atom": 0, "band_gap_eV": 3.06, "band_gap_with_spin_orbit_eV": 3.05, "magnetic_order_without_4f_moments": "none"}, "notes_on_the_results": {"notes": ["The gap with spin–orbit coupling is HSE06's, less the 0.01 eV that the coupling takes from the gap in VASP's r²SCAN on this structure. That is only an estimate. The least direct gap with it is estimated in the same way. The coupling can't be added in our DFT code, since our PAW files with 4f electrons in the core are only scalar-relativistic."]}, "run_times": {"this_property": ["Our DFT code, HSE06 single point with band energies (48 atoms, 12 k-points, bands at 5 k-points): 5.8 min on 32 vCPUs (AMD EPYC)."]}}